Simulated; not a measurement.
{"formula": "Pb2CuPaS5", "space_group": "Cmc2_1", "property": "spin–orbit splittings at the band edges", "method": {"name": "r²SCAN with spin–orbit coupling", "program": "dft", "known_error": "In our tests on 11 semiconductors with no atom heavier than tellurium, r²SCAN's split-off energies were typically 5% under the measured ones (in Carrier and Wei, arXiv:cond-mat/0403409), while its gaps are usually too narrow, and its spin splittings have had only one test against measurement (Sakano et al., arXiv:1205.3005)."}, "notes": ["The bands, and so the gap, were made self-consistent with spin–orbit coupling, with no atom moved.", "Coordinates of k are in the reciprocal axes of the conventional cell.", "The remaining notes are on the crystal's structure and ground state.", "Few compounds of Pa have been made, so a missing competing phase is likelier than usual.", "r²SCAN puts Cu's and Ag's filled d levels too high, so such a compound's gap is typically 0.6 to 1.1 eV too narrow, and can close.", "With spin–orbit coupling a gap in r²SCAN is usually too narrow, so it needn't be nearer the real one than the gap without."], "caution": "Some of these results are doubtful; see the notes after them.", "values": {"r²SCAN_gap_without_the_coupling_eV": 0.89, "r²SCAN_gap_with_the_coupling_eV": 0.69, "valence_top_at": "zone-boundary point k = (0, 1, 0)", "conduction_bottom_at": "near k = (0.46, 0.37, 0)", "valence_spin_splitting_meV": 0, "valence_spin_splitting_coefficient_α_eV_Å": "under 0.05", "conduction_spin_splitting_meV": 27, "conduction_spin_splitting_coefficient_α_eV_Å": 0.21}, "structure": {"cell": {"a": 3.996, "b": 17.135, "c": 12.686}, "sites": [["Pb", "4a", 0, 0.079, 0], ["Pb", "4a", 0, 0.1207, 0.3315], ["Cu", "4a", 0, 0.4323, 0.2365], ["Pa", "4a", 0, 0.2003, 0.6431], ["S", "4a", 0, 0.0481, 0.6429], ["S", "4a", 0, 0.2892, 0.0046], ["S", "4a", 0, 0.3022, 0.283], ["S", "4a", 0, 0.3548, 0.664], ["S", "4a", 0, 0.4962, 0.8887]], "relaxed_in": "r²SCAN", "starting_structure": "a calculated one from the Alexandria database"}, "ground_state": {"method": "r²SCAN", "program": "dft", "energy_above_hull_meV_per_atom": 0, "magnetic_order": "none"}, "notes_on_the_results": {"notes": ["r²SCAN's gap with the coupling, 0.69 eV, is well under HSE06's with spin–orbit coupling, 1.44, which can make the spin splittings many times too large.", "Without the coupling, neither edge is a threefold level that lies clear of the other bands, so no split-off energy is given.", "Spins at the valence edge: the band's two branches lie within 1 meV of each other. Near the zone-boundary point k = (0, 1, 0) they have no splitting that is linear in k, or one with a coefficient under 0.05 eV Å. The fit gives about 0.021, which is too small to be resolved here.", "Spins at the conduction edge: the band's two branches lie 27 meV apart. The edge lies 0.080 Å⁻¹ from the zone-boundary point k = (0.5, 0.5, 0), where time reversal makes them meet, and 7.2 meV lower than the band there. Near that point they part by 2αk, with a linear coefficient α of 0.21 eV Å along [1 0 0], 0.11 along [0 0 1], and next to nothing at right angles to both. The spins keep mostly to one axis, along [0 1 0]. Their component along it makes up 96% of their squared length, with each direction of k weighted by its splitting squared. But the spin–orbit field that splits the branches keeps less to one axis than the spins do, since they follow it more fully along some axes than along others. The field's share, which is the largest α² over the sum of α² along α's three principal axes, is 79%, and counts as the overall share. Rashba's pattern makes up 47% of the spins' squared length, with the same weights."]}, "run_times": {"this_property": ["r²SCAN+SOC single point with band energies (18 atoms, 40 k-points, with a search for the band edges over many further k-points): 77 s on 16 vCPUs (Intel Xeon)."]}}